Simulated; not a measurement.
{"formula": "CaRh3Sn6", "space_group": "Cmcm", "property": "plasma frequency and Fermi velocity", "method": {"name": "r²SCAN", "program": "The DFT code and BoltzTraP2 26.3.1", "known_error": "In our tests on 28 metals, its plasma frequencies missed the measured ones by 13% in the median and were mostly too high, most of all in the magnets Fe and FeSn, at 1.7 and 2.6 times the measured."}, "notes": ["BoltzTraP2 interpolated the bands from 603 irreducible k-points. The sums over the Fermi surface are at 300 K, without spin–orbit coupling. The plasma frequency is Drude's, unscreened. All electrons are taken to have one mean free path λ, which isn't calculated. Correlations that make electrons heavier are left out.", "The remaining notes are on the crystal's structure and ground state.", "r²SCAN puts grey tin, the reference for Sn, about 0.1 eV per atom too far below white tin, the metal (against the real difference in Mehl et al., arXiv:2010.07168). So a metal's formation energy can be about 0.1 eV too high for each Sn atom, as our fit to measured intermetallics also finds, with a wide scatter. That changes its energy above the hull only where elemental Sn is a competing phase."], "values": {"plasma_frequency_eV": 3.35, "rms_fermi_velocity_1e5_m_per_s": 5.54, "resistivity_times_mean_free_path_1e-16_ohm_m2": 26.4, "lowest_plasma_frequency_eV": 1.74, "highest_plasma_frequency_eV": 4.55, "resistivity_times_mean_free_path_along_best_axis_1e-16_ohm_m2": 14.8, "resistivity_times_mean_free_path_along_worst_axis_1e-16_ohm_m2": 90.6}, "structure": {"cell": {"a": 7.938, "b": 26.293, "c": 4.315}, "sites": [["Ca", "4c", 0, 0.0885, 0.25], ["Rh", "4c", 0, 0.5374, 0.25], ["Rh", "8g", 0.1933, 0.7142, 0.25], ["Sn", "4c", 0, 0.2511, 0.25], ["Sn", "4c", 0, 0.6337, 0.25], ["Sn", "8g", 0.1911, 0.8313, 0.25], ["Sn", "8g", 0.2089, 0.4531, 0.25]], "relaxed_in": "r²SCAN", "starting_structure": "a guess, made by putting other elements into a known structure and scaling its cell"}, "ground_state": {"method": "r²SCAN", "program": "dft", "energy_above_hull_meV_per_atom": 53, "magnetic_order": "none"}, "notes_on_the_results": {"notes": ["The plasma frequency is 4.55 eV along c, 3.16 along a and 1.74 along b, with a root mean square of 3.35. On their own k-mesh, these sums have 0.31 states per eV and atom at the Fermi level.", "The resistivity times λ is 14.8 × 10⁻¹⁶ Ω m² along c, 28.7 along a and 90.6 along b, with a harmonic mean of 26.4."]}, "run_times": {"this_property": ["r²SCAN single point with band energies, 7 runs (20 atoms, 112 k-points): from 29 s (bands at 93 k-points) to 1.8 min (bands at 320 k-points) on 16 vCPUs (Intel Xeon), summing to 8.1 min.", "BoltzTraP2, band interpolation and Boltzmann transport, 4 runs (20 atoms): from 2 s (10 bands, 44 irreducible k-points) to 4 s (10 bands, 603 irreducible k-points) on 4 vCPUs (AMD EPYC), summing to 11 s.", "Together these used 2.2 vCPU-hours."]}}